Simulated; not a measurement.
{"title": "Selective deposition: WOCl₄ [tetrachlorooxotungsten] on a layer of the inhibitor aniline on bare W(110)", "layer": {"each_molecule_binds_by": "aniline → C₆H₆N* + ½ H₂", "molecules_in_the_full_cell": 4, "molecules_per_nm2": 2.7, "note": "The layer is taken as given here, whether or not it would form and last at a process's temperature."}, "notation": "A star marks what is bound to the surface, and an inhibitor's group is written as its formula in square brackets.", "series": [{"series": "Selective deposition: WOCl₄ [tetrachlorooxotungsten] on a layer of aniline on each surface", "what_changes": "the surface"}, {"series": "Selective deposition: each precursor on a layer of aniline on bare W(110)", "what_changes": "the precursor"}, {"series": "Selective deposition: WOCl₄ [tetrachlorooxotungsten] on a layer of each inhibitor on bare W(110)", "what_changes": "the inhibitor"}], "method": {"slab": "The slab was cut from the bulk crystal, with 4 atomic layers. The lowest 2 are held at the bulk's places. Its pattern was then repeated in a wider cell. Learned potentials proposed the layer's packing. For this record DFT relaxed all but the 42 held atoms of the slab's 136 (W₈₄C₂₄H₂₄N₄), in a periodic cell of 12.94 by 12.94 Å at 118° (1.48 nm²) that is 27.5 Å high. Those atoms and that height are the full layer's.", "dft": "Plane-wave PAW DFT, with a cutoff of 540 eV (around which the plane waves fade out), a 2×2 mesh of k-points shifted from Γ by 0.5 and 0.5 of a step, Gaussian smearing of 0.2 eV and a dipole correction. Each gas is one molecule in a box, at the same cutoff. Structures were converged on r²SCAN+rVV10's own forces, to 0.05 eV/Å, or at worst 0.1, unless a doubt says otherwise, by our optimiser, in which a learned potential only chooses the next point. Each energy is then a single point with a search for lower electronic states, magnetic ones included. The values in optB88-vdW and rev-vdW-DF2 are such single points on r²SCAN+rVV10's structures, and not those methods' own minima or saddles.", "search": "The structures were proposed by the potential PET-MAD (PET-MAD-S 1.6, learned from r²SCAN without spin), with D3(BJ) added. For binding, the whole precursor was dropped on the layer from up to 32 starts, and the lowest were briefly annealed with the layer. A reaction's own start counts as bound too, unless the potential's way in to it has a hump that would hinder it. A lower start behind such a hump is noted, or listed as a reaction if it binds by over 1.8 eV. Each search's energies count from the lowest, in DFT, of a few forms of the layer alone, among them any lower one that it had itself made. These reactions were searched, unless a note says otherwise: the sort that is fastest on the clean face and up to two others, at the roomiest places that the layer leaves, and the likeliest of a few sorts of attack on the inhibitor. For each, the precursor was lowered into the layer from up to 32 starts, held with its bonds half made, and annealed. The lowest structures were climbed to saddles, or scanned along those bonds. Where the top was low, the precursor was also drawn back out by stages, to look for a higher point on its way in. DFT then converged the best path's top and its products, but didn't follow the path between them. A saddle has a negative curvature in DFT along the reacting bonds, and may have soft unstable motions besides. Where none was reached, the top is a structure that springs held, without the springs' energy, which can lie above or below the true saddle. Where the way in has a top too, the values are for the one whose free energy at 500 K is estimated to be higher, and each rate takes whichever is higher by its own method and temperature. A second learned potential also annealed some of the best structures, and its structure is used where DFT found that clearly lower. A lower pose or path, or another reaction altogether, may exist.", "warnings": "The optimiser's points go through the program's interface for dynamics, which can warn of a trajectory's energy whenever the search jumps to an unrelated structure. A real change of electronic state at a given structure shows against its single point, and is then listed as a doubt.", "states": "All of these are r²SCAN+rVV10's, unless a key names another method. An atom's number is its place in the cell, and a bonded neighbour is any atom within about 1.3 times the sum of the covalent radii, which at a saddle can be a mere contact. Energies count from the surface before the step, with any arriving gas far away. Atoms' moments are Hirshfeld's. The dipole is the whole cell's, and is positive where its positive end is on top. The room above a site is the mean distance to the inhibitors' nearest heavy atom from points 1.5, 3 and 4.5 Å above it, each counted up to 6 Å. Positions are those of the precursor and the atoms that hold it, with the vacuum along +z.", "rates": "Rates are by transition-state theory, from each named method's energies on r²SCAN+rVV10's structures, with a value for each temperature. The spread is the range of the methods' logarithms. rev-vdW-DF2 and optB88-vdW are close kin, so their agreement shows little. Gases are ideal, with their translation, rigid rotation, symmetry number and spin. Vibrations from the clean face are r²SCAN+rVV10's harmonic ones for the same sort of state without the inhibitor, so they leave out any entropy that crowding takes. Estimated vibrations come from a rule of ours, which turns a gas's rigid motions into soft vibrations and is fitted to calculated ones, so their prefactors are only typical ones. On 919 calculated states, most of them outside that fit, it misses the free energy's thermal part by 12% on average (about 13-fold in a rate at 280 °C), and by far more with bulky ligands, so it's shifted to match a like calculated state where there is one. Every site is taken to cover 0.2 nm², to match the calculated one, to ignore its neighbours and to trap each molecule that strikes it while it's empty. Desorption follows from that by detailed balance. “At once” marks a constant over kT/h, about 10¹³ s⁻¹, where this theory fails and no spread is given. A reaction's rate is how fast an unreacted site is converted for good, if that were its only reaction. A product can fall back until its by-product leaves, or until a further step uses it up, which is assumed to take a second. Only the time that a site spends unreacted is counted, so a rate can exceed that step's. A reaction with no barrier, whose product lies below the bound molecule, is taken straight from the gas, with no wait as that molecule, so its rate is an upper limit. The rate includes the wait for a molecule, so it can't exceed the collisions, and methods that all reach that limit may still differ on the barrier. Tunnelling, other conformers and a weakly bound molecule's free gliding are left out, so the spread isn't the whole error. These are single steps on an ideal face, and not rates of growth."}, "known_errors": ["This method's transition states missed our check against measurements: r²SCAN+rVV10 put 18 of 19, mostly of small molecules on silicon and metals, lower against the gas than experiments do, and was off by 0.38 eV on average (76% of their mean size, or 3.7 decades in a rate at 250 °C), and rev-vdW-DF2 by 0.30 eV (59%). A second check judged r²SCAN+rVV10's mean errors by pass marks that we fixed beforehand. Its measurements are mostly of small molecules, and its desorptions mostly of weakly bound ones, near 200 K. The 55 free-energy barriers to desorption from metals were 22% off, mostly too high, which passes, but is no better than guessing one value for all (rev-vdW-DF2 was 30% off, mostly too low, and misses). Without Au and Ag r²SCAN+rVV10's error is 32%, which would miss. The 31 on bare oxides and graphite were 18% off, which passes (rev-vdW-DF2 was 29% off, and misses). The 20 prefactors of desorption were 1.5 decades off, mostly too high, which only just passes, but is no better than guessing one value for all. The 16 free-energy barriers to a first reaction on metals were 26% off, mostly too low, which misses (rev-vdW-DF2 was 26% off, mostly too low, and misses). The 14 free-energy barriers to a layer's decomposition on metals were 51% off, mostly too high, which misses, and is no better than guessing one value for all (rev-vdW-DF2 was 50% off, and misses). The worst was four times too high, in a perfect layer that left its fragments no free site, and 3 more layers gave no value. The 10 chances that a precursor reacts at a collision were 4.2 decades off, too high in 8, which misses, and is no better than guessing one value for all (rev-vdW-DF2 was 4.0 decades off, too high in 8, and misses). About half of those references are our estimates from the dose that saturates a face, whereas the calculation is for its best site. The 12 chances that H₂ or CH₄ reacts at a collision with a metal were 1.6 decades off, too high in 12, which passes (rev-vdW-DF2 was 1.0 decades off, too high in 10, and passes). The 43 full layers' densities were 27% off, which misses. On metals the outcome was right for 42 of 43 molecules that react on heating, and 18 of 27 that leave whole, which misses. Another 5 of its slowest cases hadn't ended. No rate was checked for a precursor of Mo, Ru or Hf, on a native oxide, or for any precursor on a layer.", "The layer is one packing in a small periodic cell, on an ideal slab, and a missing molecule repeats in every cell. A real layer has a range of gaps, and boundaries and dirt, and can spread aside to make room. A co-reactant can also change it, as by hydrolysing a silane's remaining ligands. So these numbers don't say whether a real film grows. No barrier in a layer has been checked against a measurement.", "Forty cases on layers were searched again, from another seed and with twice the effort. In r²SCAN+rVV10, 76 bound states moved by 0.06 eV on average (5% of the binding), and three were lower by 0.2 to 0.9 eV. 126 reactions' tops moved by 0.15 eV (13% of their mean distance from the gas's level): 12 were lower by 0.2 to 1.3 eV, and 14 higher by 0.2 to 1.0. So the fastest rate at 250 °C moved over a hundredfold on 17 of 75 faces. Both searches share their potentials and their rules for sites, and can miss the same path.", "Outside the rates, energies are electronic ones, extrapolated to no smearing, with no zero-point, thermal or entropy terms and no spin–orbit coupling. They hold for this slab and coverage, and the slab's size wasn't varied for this case.", "These are calculated steps on ideal slabs, and no forecast of whether or where a film grows, even where the methods agree. A rule that we built on such steps called 22 of 50 published cases of selective deposition rightly (44%), where always saying “no selectivity” gets 25."], "on_the_full_layer": {"the_layer_alone": {"room_above_the_roomiest_site_Å": 2.6, "work_function_eV": 3.13, "dipole_e_Å": 1.58}, "binding": {"doubts": ["Some of these results are doubtful; see the notes after them."], "value": {"quantity": "adsorption energy of the whole precursor, which is negative where it binds", "eV": {"r²SCAN+rVV10": -2.01, "optB88-vdW": -1.89, "rev-vdW-DF2": -1.64}, "agreement": "The slab's 3 methods with dispersion agree on the sign, and span 0.37 eV, or 18% of r²SCAN+rVV10's value."}, "held_by": "the charge that it has traded with the surface, with no bond or hydrogen bond, going by distances", "shortest_distances_Å": {"its Cl to an inhibitor's H": 2.44}, "height_of_its_W_above_the_undisturbed_layer's_highest_heavy_atom_Å": 0.8, "bader_charge_of_the_bound_molecule_e": -0.86, "notes_on_the_results": {"doubts": ["The bound precursor is partly or wholly an ion, with no bond to the face or the layer. Such ions repel, so this binding holds only for about one to a cell, and doesn't show that they would fill the sites. No hybrid checked that transfer of charge, which semilocal functionals tend to overstate."]}}, "reactions": [{"sort": "scission of its W–Cl bond", "equation": "WOCl₄ → WOCl₃* + Cl*"}, {"sort": "an attack at the N that anchors the inhibitor, with a ligand going to the face's W", "equation": "[C₆H₆N]* + WOCl₄ → Cl* + [C₆H₆N]WOCl₃*", "outcome": "No barrier to the change of bonds was calculated, since in the learned potential this path's top lay over 0.4 eV under the gas, and the precursor didn't stay whole at its start.", "values": [{"quantity": "reaction energy with all the products on the surface, from the layer and the gas apart", "eV": {"r²SCAN+rVV10": -1.67, "optB88-vdW": -1.45, "rev-vdW-DF2": -1.25}, "agreement": "The slab's 3 methods with dispersion agree on the sign, and span 0.42 eV, or 25% of r²SCAN+rVV10's value."}], "states": [{"state": "the products on the surface", "energy_eV": -1.67, "lengths_Å": {"W137–N111": 2.17, "W137–Cl139": 3.5, "Cl139–W73": 3.36, "N111–W73": 3.22}, "height_of_its_W_above_the_undisturbed_layer's_highest_heavy_atom_Å": -0.3, "bonded_neighbours_Å": {"W73": "10 W at 2.61 to 3.19", "N111": "H118 1.03, C112 1.41, W137 2.17, W72 2.45", "W137": "O138 1.68, N111 2.17, Cl140 2.31, Cl142 2.35, Cl141 2.38", "Cl139": "W77 2.49, W76 2.49"}, "bader_charges_e": {"W73": 0.1, "N111": -1.22, "W137": 2.37, "Cl139": -0.62}, "moments_muB": {"cell": 0.96, "W73": 0.0, "N111": 0.01, "W137": 0.76, "Cl139": 0.0}, "work_function_eV": 4.47, "dipole_e_Å": 0.47}]}], "not_searched": ["The clean face's reaction WOCl₄ → WCl₄* + O* wasn't searched here."], "note_on_the_rates": "They have each molecule wait as the bound ion, whose coverage isn't known. For the gas meeting an empty site, which is an upper limit, the fastest has a log10 rate of 4.1 per site per second at 250 °C in r²SCAN+rVV10.", "rates": {"celsius": [250, 400, 550], "gas_pressure_Pa": 10, "log10_collisions_with_a_site_per_second": [4.1, 4.0, 4.0], "the_whole_molecule": {"vibrations": "estimated", "entropy_of_adsorption_J_per_mol_K_at_400_C_and_1_bar": -170, "desorption": {"log10_prefactor_per_second_at_400_C": 16.7, "arrhenius_activation_energy_eV_at_400_C": {"r²SCAN+rVV10": 1.86, "rev-vdW-DF2": 1.5, "optB88-vdW": 1.74}, "log10_rate_constant_per_second": {"r²SCAN+rVV10": [-1.3, 2.8, 5.3], "rev-vdW-DF2": [2.3, 5.5, 7.5], "optB88-vdW": [-0.1, 3.7, 6.0], "spread": [3.6, 2.7, 2.2]}}, "log10_share_of_sites_taken_if_it_did_not_react": {"r²SCAN+rVV10": [0.0, 0.0, -1.3], "rev-vdW-DF2": [0.0, -1.5, -3.5], "optB88-vdW": [0.0, -0.2, -2.0], "spread": [0.0, 1.5, 2.2]}}, "reactions": [{"equation": "WOCl₄ → WOCl₃* + Cl*"}, {"equation": "[C₆H₆N]* + WOCl₄ → Cl* + [C₆H₆N]WOCl₃*, where the inhibitor's group is in square brackets", "note": "No barrier was found on the path to its product. By r²SCAN+rVV10 at 250 °C its product mostly falls back, so its rate rests on the assumed further step, and would be higher if that is quicker.", "vibrations": "estimated", "log10_rate_per_site_per_second_if_it_were_the_only_reaction": {"r²SCAN+rVV10": [-4.1, -3.4, -4.3], "rev-vdW-DF2": [-4.6, -5.3, -6.8], "optB88-vdW": [-5.0, -4.3, -5.6], "spread": [0.9, 1.9, 2.5]}}]}}, "on_the_layer_with_one_molecule_missing": {"the_layer_alone": {"room_above_the_roomiest_site_Å": 4.0, "work_function_eV": 3.25, "dipole_e_Å": 1.47}, "binding": {"value": {"quantity": "adsorption energy of the whole precursor, which is negative where it binds", "eV": {"r²SCAN+rVV10": -5.06, "optB88-vdW": -4.48, "rev-vdW-DF2": -4.47}, "agreement": "The slab's 3 methods with dispersion agree on the sign, and span 0.59 eV, or 12% of r²SCAN+rVV10's value."}, "held_by": "bonding of its W to the face's W, bonding of its O to the face's W, bonding of its Cl to the face's W and hydrogen bonding of its Cl to an inhibitor's H", "shortest_distances_Å": {"its O to the face's W": 2.03, "its W to the face's W": 2.57}, "height_of_its_W_above_the_undisturbed_layer's_highest_heavy_atom_Å": -0.1, "bader_charge_of_the_bound_molecule_e": -2.27}, "reactions": [{"sort": "scission of its W–Cl bond", "equation": "WOCl₄ → WOCl₃* + Cl*", "outcome": "DFT converged a saddle. On the way in between the inhibitors, the potential found no hump that lay above both its own top of the reaction and a level 1.1 eV under the gas.", "doubts": ["Some of these results are doubtful; see the notes after them."], "values": [{"quantity": "energy of the saddle, from the layer and the gas apart", "eV": {"r²SCAN+rVV10": -5.01, "optB88-vdW": -4.46, "rev-vdW-DF2": -4.45}, "agreement": "The slab's 3 methods with dispersion agree on the sign, and span 0.56 eV, or 11% of r²SCAN+rVV10's value."}, {"quantity": "barrier, from the bound precursor to the saddle", "eV": {"r²SCAN+rVV10": 0.05, "optB88-vdW": 0.02, "rev-vdW-DF2": 0.02}, "agreement": "The slab's 3 methods with dispersion span 0.03 eV, about a value near zero."}, {"quantity": "reaction energy with all the products on the surface, from the layer and the gas apart", "eV": {"r²SCAN+rVV10": -5.17, "optB88-vdW": -4.56, "rev-vdW-DF2": -4.61}, "agreement": "The slab's 3 methods with dispersion agree on the sign, and span 0.61 eV, or 12% of r²SCAN+rVV10's value."}], "states": [{"state": "the reaction's top", "energy_eV": -5.01, "lengths_Å": {"W124–Cl127": 2.72, "Cl127–W77": 2.55}, "height_of_its_W_above_the_undisturbed_layer's_highest_heavy_atom_Å": -0.2, "bonded_neighbours_Å": {"W77": "Cl127 2.55, 11 W at 2.58 to 3.23", "W124": "O125 2.06, Cl126 2.35, Cl129 2.40, Cl128 2.44, Cl127 2.72, W77 2.58, W78 2.76, W82 2.95", "Cl127": "W77 2.55, W76 2.58, W124 2.72"}, "bader_charges_e": {"W77": 0.24, "W124": 1.36, "Cl127": -0.63}, "work_function_eV": 4.18, "dipole_e_Å": 0.71}, {"state": "the products on the surface", "energy_eV": -5.17, "lengths_Å": {"W124–Cl127": 3.35, "Cl127–W77": 2.43}, "height_of_its_W_above_the_undisturbed_layer's_highest_heavy_atom_Å": -0.2, "bonded_neighbours_Å": {"W77": "Cl127 2.43, 11 W at 2.65 to 3.25", "W124": "O125 1.99, Cl126 2.35, Cl129 2.40, Cl128 2.42, W77 2.69, W78 2.72, W82 2.79, W66 3.43", "Cl127": "W77 2.43, W76 2.53, W73 2.64"}, "bader_charges_e": {"W77": 0.34, "W124": 1.3, "Cl127": -0.64}, "work_function_eV": 4.07, "dipole_e_Å": 0.8}], "notes_on_the_results": {"doubts": ["Its saddle wasn't followed down to the reactants and the products."]}}, {"sort": "the reaction of a pose as DFT relaxed it", "equation": "WOCl₄ → its products* (W–Cl parted)", "outcome": "A pose that the learned potential had reached from the gas, with springs keeping the precursor whole, reacted as DFT relaxed it. No barrier before that pose was searched for.", "values": [{"quantity": "reaction energy with all the products on the surface, from the layer and the gas apart", "eV": {"r²SCAN+rVV10": -5.17, "optB88-vdW": -4.56, "rev-vdW-DF2": -4.61}, "agreement": "The slab's 3 methods with dispersion agree on the sign, and span 0.61 eV, or 12% of r²SCAN+rVV10's value."}], "states": [{"state": "the products on the surface", "energy_eV": -5.17, "height_of_its_W_above_the_undisturbed_layer's_highest_heavy_atom_Å": -0.2, "bonded_neighbours_Å": {"W124": "O125 1.99, Cl127 2.35, Cl128 2.40, Cl129 2.42, W77 2.69, W78 2.73, W82 2.78, W66 3.44"}, "bader_charges_e": {"W124": 1.3}, "work_function_eV": 4.07, "dipole_e_Å": 0.8}], "positions_Å": {"the products on the surface": "W66 -0.54 8.23 12.71; W73 -5.42 3.21 12.79; W76 -2.70 1.67 12.61; W77 -2.85 4.45 12.78; W78 -3.21 7.13 12.69; W82 -0.43 5.49 12.61; W83 -3.29 9.85 12.64; W124 -2.02 5.97 14.84; O125 -0.36 6.89 14.26; Cl126 -3.52 2.98 14.61; Cl127 -3.55 5.48 16.56; Cl128 -3.03 8.13 15.00; Cl129 -0.51 4.83 16.36"}}], "not_searched": ["No further reaction was searched, since in the learned potential the precursor reacts freely with the face itself."], "note_on_the_rates": "The bound precursor hardly leaves at these temperatures, so its metal is taken up however slowly it then reacts.", "rates": {"celsius": [250, 400, 550], "gas_pressure_Pa": 10, "log10_collisions_with_a_site_per_second": [4.1, 4.0, 4.0], "the_whole_molecule": {"vibrations": "estimated", "entropy_of_adsorption_J_per_mol_K_at_400_C_and_1_bar": -190, "desorption": {"log10_prefactor_per_second_at_400_C": 17.7, "arrhenius_activation_energy_eV_at_400_C": {"r²SCAN+rVV10": 4.93, "rev-vdW-DF2": 4.34, "optB88-vdW": 4.35}, "log10_rate_constant_per_second": {"r²SCAN+rVV10": [-29.8, -19.2, -12.5], "rev-vdW-DF2": [-24.1, -14.8, -8.9], "optB88-vdW": [-24.2, -14.9, -8.9], "spread": [5.7, 4.4, 3.6]}}, "log10_share_of_sites_taken_if_it_did_not_react": {"r²SCAN+rVV10": [0.0, 0.0, 0.0], "rev-vdW-DF2": [0.0, 0.0, 0.0], "optB88-vdW": [0.0, 0.0, 0.0], "spread": [0.0, 0.0, 0.0]}}, "reactions": [{"equation": "WOCl₄ → WOCl₃* + Cl*", "note": "By r²SCAN+rVV10 at 250 °C its product mostly falls back, so its rate rests on the assumed further step, and would be higher if that is quicker, as when its parts move apart on the metal or one of them desorbs.", "vibrations": "from the clean face and estimated", "over_its_transition_state_from_the_bound_molecule": {"log10_prefactor_per_second_at_400_C": 13.2, "log10_rate_constant_per_second": {"r²SCAN+rVV10": [12.2, 12.4, 12.6], "rev-vdW-DF2": [12.5, 12.6, 12.8], "optB88-vdW": [12.5, 12.6, 12.7], "spread": [0.3, 0.2, 0.2]}}, "log10_rate_per_site_per_second_if_it_were_the_only_reaction": {"r²SCAN+rVV10": [1.1, 0.9, 0.7], "rev-vdW-DF2": [1.3, 1.0, 0.9], "optB88-vdW": [0.8, 0.6, 0.5], "spread": [0.5, 0.4, 0.4]}}, {"equation": "WOCl₄ → its products* (W–Cl parted)", "note": "No barrier was found on the path to its product, so its rate is an upper limit.", "vibrations": "estimated", "log10_chance_that_a_colliding_molecule_reacts_before_it_leaves": {"r²SCAN+rVV10": [0.0, 0.0, 0.0], "rev-vdW-DF2": [0.0, 0.0, 0.0], "optB88-vdW": [0.0, 0.0, 0.0], "spread": [0.0, 0.0, 0.0]}, "log10_rate_per_site_per_second_if_it_were_the_only_reaction": {"r²SCAN+rVV10": [4.1, 4.0, 4.0], "rev-vdW-DF2": [4.1, 4.0, 4.0], "optB88-vdW": [4.1, 4.0, 4.0], "spread": [0.0, 0.0, 0.0]}}]}}, "run_times": ["annealing of the layer with the learned potential PET-MAD and D3(BJ), 2 runs (123 to 136 atoms): 211 to 296 s each on 16 vCPUs (AMD EPYC, Intel Xeon).", "search for the precursor's poses on the layer with the learned potential PET-MAD and D3(BJ), 2 runs (129 to 142 atoms): 508 to 691 s each on 16 vCPUs (AMD EPYC, Intel Xeon).", "search for the precursor's reaction in the layer with the learned potential PET-MAD and D3(BJ), 3 runs (129 to 142 atoms): 1,447 to 3,360 s each on 16 vCPUs (AMD EPYC, Intel Xeon).", "r²SCAN+rVV10 relaxation of a molecule in the DFT code, with the learned potential PET-MAD choosing the steps (6 atoms): 22 s on 8 vCPUs (AMD EPYC).", "r²SCAN+rVV10 single point of a molecule in the DFT code, with a search for lower electronic states (6 atoms): 31 s on 8 vCPUs (AMD EPYC).", "r²SCAN+rVV10 relaxation, with the learned potential PET-MAD choosing the steps, 10 runs (123 to 142 atoms): 91 to 1,535 s each on 16 vCPUs (AMD EPYC, Intel Xeon).", "anneals by molecular dynamics, and relaxations with a learned potential, and not DFT, 5 runs (129 to 142 atoms): 69 to 174 s each on one shared H100.", "r²SCAN+rVV10 single point, with a search for lower electronic states, 10 runs (123 to 142 atoms): 866 to 6,139 s each on 16 vCPUs (AMD EPYC, Intel Xeon).", "r²SCAN+rVV10 relaxation, with the learned potential PET-MAD choosing the steps, 3 runs (142 atoms): 399 to 742 s each on 32 vCPUs (AMD EPYC).", "r²SCAN+rVV10 single point, with a search for lower electronic states, 4 runs (142 atoms): 575 to 1,698 s each on 32 vCPUs (AMD EPYC, Intel Xeon).", "r²SCAN+rVV10 search for a saddle in the DFT code, with the learned potential PET-MAD choosing the steps, 3 runs (129 to 142 atoms): 1,417 to 2,529 s each on 16 vCPUs (AMD EPYC, Intel Xeon).", "r²SCAN+rVV10 search for a saddle in the DFT code, with the learned potential PET-MAD choosing the steps (142 atoms): 7,125 s on 32 vCPUs (Intel Xeon).", "rev-vdW-DF2 single point, with a search for lower electronic states, 6 runs (123 to 136 atoms): 470 to 1,435 s each on 16 vCPUs (AMD EPYC, Intel Xeon).", "optB88-vdW single point, with a search for lower electronic states, 6 runs (123 to 136 atoms): 575 to 1,740 s each on 16 vCPUs (AMD EPYC, Intel Xeon).", "rev-vdW-DF2 single point of a molecule in the DFT code, with a search for lower electronic states (6 atoms): 42 s on 8 vCPUs (Intel Xeon).", "optB88-vdW single point of a molecule in the DFT code, with a search for lower electronic states (6 atoms): 40 s on 8 vCPUs (Intel Xeon).", "rev-vdW-DF2 single point, with a search for lower electronic states, 4 runs (142 atoms): 329 to 947 s each on 32 vCPUs (AMD EPYC, Intel Xeon).", "optB88-vdW single point, with a search for lower electronic states, 4 runs (142 atoms): 390 to 871 s each on 32 vCPUs (AMD EPYC, Intel Xeon)."]}